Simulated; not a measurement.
{"material": "amorphous Al₀.₈Si₀.₂O₁.₆ on SiGe", "family": "amorphous insulators on silicon, germanium and other cubic channels", "design": {"channel": "SiGe", "host": "Al", "guest": "Si", "share": 0.2, "nitrogen": 0}, "what": "one periodic stack of amorphous Al₀.₈Si₀.₂O₁.₆ and SiGe(001), with two interfaces", "formula": "Al44Ge44O104Si55", "method": "A stack is periodic, with two abrupt interfaces on SiGe(001), and has no native oxide, interlayer, hydrogen or fixed charge. The insulator has just enough extra anions to take the electrons of the faces' cut bonds. The channel is an unstrained, ordered cell of eight atoms, and not a random alloy. The insulator was melted and quenched between the faces by the learned potential PET-MAD, with every mass set to 25 u, under restraints that keep the channel whole, its back bonds free of anions, the anions apart and the film unpolarised. Then r²SCAN relaxed it for up to about eight steps at one k-point, with the channel's inner planes held, and lined up the two sides by the potentials at their atoms. The insulator's edges are medians over 6 cells of the glass alone, which PET-MAD quenched and r²SCAN relaxed. They are from PBE0 with 1/ε∞ of exact exchange, in one snapshot of PET-MAD's zero-point and 300 K vibrations. The channel's edges are HSE06's at r²SCAN's lattice, with the valence edge raised as spin–orbit coupling raises r²SCAN's. The code is our DFT code, but for the channel's lattice and spin–orbit shift and the glass's ε∞, which are VASP's.", "check_against_measurements": {"summary": "This method failed its check, against internal photoemission from one group on 12 channels and photoemission from seven groups on silicon. Between channels, a change in the insulator's conduction edge over the channel's valence edge was 0.68 eV off (root mean square), where 0.5 was allowed and predicting no change gives 0.70. A change of insulator was 0.69 eV off for electrons, against 0.64, and 0.87 for holes, against 0.92. Without silica, both were about twice as far off as predicting no change. Against internal photoemission, the conduction edges of insulators other than silica lay 0.5 eV too low on silicon, on average, and 0.5 eV too high on germanium. Barriers for holes were 0.7 eV too high on average, and Al₂O₃'s and HfO₂'s on silicon 0.9 to 2.3 eV too high. Nine of the alloy channels weren't compared, SiGe among them. The channel's gap, which the barrier for electrons subtracts, is unchecked, as are the density, the permittivity and the bonds.", "properties": {}}, "caveats": ["The potential feels no long-range field, and it sets where the ions near the interface end up, and so the interface's dipole. Melting eight pairs again in r²SCAN moved their mean barriers by up to 0.7 eV, and the standard errors leave that out.", "A stack has a gap if r²SCAN gives it over 0.3 eV at its one k-point. The others are averaged in, and the mean is unsound if they are the majority.", "By our own rule, a cell is partly crystallised if its cations' strongest Bragg peak is over half a perfect crystal's. Glassy ones have 0.15 to 0.4 of it, and some lie between.", "The hybrid's gaps of these glasses can miss those of real films by about 2 eV either way. Silica's is 9.9 eV against a measured 8.9 (Afanas'ev and Stesmans, 2000)."], "this_stack": {"electron_barrier_ev": 3.224, "hole_barrier_ev": 3.429, "r2scan_gap_at_one_k_point_ev": 0.134}, "mean_of_all_stacks": {"electron_barrier_ev": 2.455, "hole_barrier_ev": 4.197, "percent_with_a_gap": 60.0}, "partly_crystallised": false, "strongest_bragg_peak_of_the_cations": 0.223, "mean_atom_of_the_channel_faces": {"bonds_to_insulator_anions": 1.938, "bonds_to_insulator_cations": 0.0, "bonds_along_the_face": 0.125, "share_with_under_four_bonds": 0.062}, "largest_force_left_ev_angstrom": 0.504, "quench_ps": 13.8, "structure_from_learned_potential": {"lattice_angstrom": [[11.106, 0.0, 0.0], [0.0, 11.106, 0.0], [0.0, 0.0, 32.262]], "sites_fractional": [["Si", 0.0708, 0.0324, 0.4439], ["Ge", 0.2482, 0.2545, 0.422], ["Si", 0.0024, 0.4714, 0.4335], ["Ge", 0.2738, 0.7771, 0.4244], ["Si", 0.4836, 0.9796, 0.4283], ["Ge", 0.7828, 0.274, 0.4369], ["Si", 0.5051, 0.5066, 0.4342], ["Ge", 0.7227, 0.7065, 0.4436], ["Si", 0.1207, 0.381, 0.3818], ["Ge", 0.3851, 0.1199, 0.3843], ["Si", 0.1154, 0.8886, 0.3887], ["Ge", 0.386, 0.6224, 0.387], ["Si", 0.6268, 0.377, 0.3919], ["Ge", 0.8912, 0.1162, 0.3927], ["Si", 0.626, 0.8657, 0.392], ["Ge", 0.8854, 0.6183, 0.395], ["Si", 0.9981, 0.2463, 0.344], ["Ge", 0.2448, 0.0006, 0.3434], ["Si", 0.0003, 0.7514, 0.3476], ["Ge", 0.2502, 0.5074, 0.3435], ["Si", 0.5098, 0.2537, 0.3456], ["Ge", 0.7483, 0.0018, 0.3483], ["Si", 0.5079, 0.7501, 0.345], ["Ge", 0.7494, 0.5035, 0.3472], ["Si", 0.1223, 0.125, 0.3012], ["Ge", 0.3778, 0.375, 0.3012], ["Si", 0.1223, 0.625, 0.3012], ["Ge", 0.3778, 0.875, 0.3012], ["Si", 0.6223, 0.125, 0.3012], ["Ge", 0.8778, 0.375, 0.3012], ["Si", 0.6223, 0.625, 0.3012], ["Ge", 0.8778, 0.875, 0.3012], ["Si", 0.0027, 0.0, 0.2582], ["Ge", 0.2472, 0.25, 0.2582], ["Si", 0.0027, 0.5, 0.2582], ["Ge", 0.2472, 0.75, 0.2582], ["Si", 0.5027, 0.0, 0.2582], ["Ge", 0.7472, 0.25, 0.2582], ["Si", 0.5027, 0.5, 0.2582], ["Ge", 0.7472, 0.75, 0.2582], ["Si", 0.1223, 0.375, 0.2152], ["Ge", 0.3778, 0.125, 0.2152], ["Si", 0.1223, 0.875, 0.2152], ["Ge", 0.3778, 0.625, 0.2152], ["Si", 0.6223, 0.375, 0.2152], ["Ge", 0.8778, 0.125, 0.2152], ["Si", 0.6223, 0.875, 0.2152], ["Ge", 0.8778, 0.625, 0.2152], ["Si", 0.0027, 0.25, 0.1721], ["Ge", 0.2472, 0.0, 0.1721], ["Si", 0.0027, 0.75, 0.1721], ["Ge", 0.2472, 0.5, 0.1721], ["Si", 0.5027, 0.25, 0.1721], ["Ge", 0.7472, 0.0, 0.1721], ["Si", 0.5027, 0.75, 0.1721], ["Ge", 0.7472, 0.5, 0.1721], ["Si", 0.1223, 0.125, 0.1291], ["Ge", 0.3778, 0.375, 0.1291], ["Si", 0.1223, 0.625, 0.1291], ["Ge", 0.3778, 0.875, 0.1291], ["Si", 0.6223, 0.125, 0.1291], ["Ge", 0.8778, 0.375, 0.1291], ["Si", 0.6223, 0.625, 0.1291], ["Ge", 0.8778, 0.875, 0.1291], ["Si", 0.006, 0.9955, 0.0835], ["Ge", 0.2554, 0.2398, 0.0869], ["Si", 0.0017, 0.5, 0.0893], ["Ge", 0.2549, 0.7428, 0.0871], ["Si", 0.5025, 0.0023, 0.0879], ["Ge", 0.7533, 0.2437, 0.085], ["Si", 0.5073, 0.496, 0.084], ["Ge", 0.7492, 0.7475, 0.085], ["Si", 0.1221, 0.3698, 0.0512], ["Ge", 0.4043, 0.1397, 0.0422], ["Si", 0.1315, 0.8612, 0.0429], ["Ge", 0.3861, 0.6253, 0.0407], ["Si", 0.6256, 0.364, 0.0415], ["Ge", 0.8858, 0.1233, 0.0388], ["Si", 0.6177, 0.8758, 0.0459], ["Ge", 0.8889, 0.624, 0.0439], ["Si", 0.0015, 0.2742, 0.0006], ["Ge", 0.2812, 0.9851, 0.0072], ["Si", 0.0574, 0.692, 0.0032], ["Ge", 0.213, 0.5224, 0.0108], ["Si", 0.5822, 0.242, 0.9815], ["Ge", 0.7292, 0.0078, 0.001], ["Si", 0.4894, 0.7759, 0.9986], ["Ge", 0.7805, 0.4743, 0.0035], ["Si", 0.4503, 0.8109, 0.736], ["O", 0.0583, 0.2887, 0.7541], ["Al", 0.8602, 0.9476, 0.9091], ["O", 0.2271, 0.0815, 0.7476], ["O", 0.6482, 0.5982, 0.7667], ["Si", 0.7003, 0.2087, 0.6117], ["O", 0.4213, 0.4386, 0.4677], ["O", 0.3289, 0.1429, 0.5923], ["O", 0.7945, 0.0002, 0.8628], ["Al", 0.0023, 0.6927, 0.9036], ["O", 0.8453, 0.1672, 0.7304], ["Al", 0.955, 0.6964, 0.7], ["Al", 0.7048, 0.262, 0.7404], ["O", 0.0403, 0.8251, 0.7022], ["Al", 0.1314, 0.0777, 0.9149], ["Al", 0.1146, 0.6518, 0.4953], ["O", 0.3352, 0.6647, 0.6047], ["Al", 0.1652, 0.3409, 0.9262], ["Si", 0.9661, 0.451, 0.8765], ["O", 0.3921, 0.9397, 0.7526], ["Al", 0.6096, 0.5862, 0.9357], ["O", 0.9695, 0.0677, 0.9086], ["Al", 0.8877, 0.7772, 0.5224], ["O", 0.7842, 0.1038, 0.5957], ["Al", 0.8693, 0.638, 0.6085], ["O", 0.6064, 0.4473, 0.8941], ["O", 0.3664, 0.7886, 0.8876], ["O", 0.3819, 0.8872, 0.4488], ["O", 0.0137, 0.3299, 0.6736], ["Al", 0.4955, 0.5838, 0.7818], ["O", 0.8115, 0.391, 0.7311], ["O", 0.4638, 0.2844, 0.8452], ["O", 0.5934, 0.814, 0.7351], ["Al", 0.2706, 0.8919, 0.5055], ["O", 0.261, 0.4172, 0.9664], ["O", 0.9457, 0.7179, 0.5705], ["O", 0.6986, 0.2772, 0.9557], ["O", 0.6356, 0.1126, 0.7237], ["O", 0.7499, 0.7085, 0.505], ["O", 0.778, 0.9385, 0.6836], ["O", 0.6671, 0.2979, 0.7898], ["O", 0.9909, 0.7402, 0.4863], ["Si", 0.432, 0.3922, 0.7247], ["O", 0.3581, 0.5056, 0.5494], ["O", 0.4812, 0.5192, 0.9608], ["O", 0.5483, 0.8612, 0.8378], ["O", 0.7458, 0.5711, 0.5853], ["Al", 0.7571, 0.9795, 0.5664], ["Si", 0.0859, 0.8853, 0.6592], ["O", 0.591, 0.6134, 0.4537], ["O", 0.7647, 0.9292, 0.7709], ["O", 0.4063, 0.699, 0.763], ["Al", 0.514, 0.8613, 0.5633], ["O", 0.4481, 0.905, 0.6117], ["O", 0.5497, 0.3093, 0.7103], ["O", 0.7813, 0.9503, 0.9552], ["O", 0.5132, 0.2569, 0.5224], ["O", 0.1371, 0.8789, 0.5423], ["Al", 0.7018, 0.9352, 0.8224], ["O", 0.4519, 0.0194, 0.9034], ["O", 0.1708, 0.9778, 0.4753], ["Al", 0.7289, 0.4495, 0.6281], ["Si", 0.547, 0.55, 0.6608], ["O", 0.4559, 0.2807, 0.959], ["O", 0.5653, 0.4616, 0.622], ["Al", 0.4771, 0.4387, 0.862], ["O", 0.8826, 0.9311, 0.5377], ["Si", 0.2582, 0.1489, 0.5483], ["Al", 0.7814, 0.7001, 0.8678], ["O", 0.234, 0.0319, 0.9578], ["Si", 0.832, 0.8776, 0.6437], ["Al", 0.424, 0.0633, 0.6233], ["O", 0.2394, 0.7368, 0.4775], ["O", 0.1172, 0.1666, 0.4316], ["O", 0.7508, 0.766, 0.8204], ["O", 0.5936, 0.1001, 0.9934], ["O", 0.1248, 0.6999, 0.8741], ["O", 0.4751, 0.5857, 0.8378], ["Al", 0.8625, 0.1528, 0.867], ["Si", 0.3997, 0.4115, 0.9455], ["O", 0.1416, 0.4752, 0.6221], ["O", 0.3135, 0.3112, 0.721], ["O", 0.5544, 0.703, 0.5575], ["O", 0.3502, 0.0478, 0.5221], ["Al", 0.669, 0.6055, 0.5398], ["O", 0.0787, 0.4582, 0.9085], ["O", 0.8782, 0.3485, 0.8952], ["Al", 0.2108, 0.2397, 0.7524], ["O", 0.7447, 0.5222, 0.9535], ["Si", 0.6493, 0.3242, 0.5244], ["Al", 0.5392, 0.1657, 0.6868], ["Al", 0.217, 0.8133, 0.8602], ["O", 0.356, 0.4188, 0.8978], ["O", 0.0096, 0.4292, 0.8303], ["O", 0.9074, 0.381, 0.9915], ["Al", 0.3127, 0.2172, 0.8479], ["O", 0.5976, 0.9899, 0.546], ["Al", 0.4803, 0.0012, 0.8514], ["Al", 0.0368, 0.999, 0.523], ["O", 0.8947, 0.5836, 0.8801], ["O", 0.8385, 0.6734, 0.7362], ["O", 0.5827, 0.7194, 0.9676], ["O", 0.3834, 0.8682, 0.9776], ["Al", 0.503, 0.0929, 0.5136], ["O", 0.3708, 0.8299, 0.6912], ["O", 0.7131, 0.2233, 0.8725], ["O", 0.1586, 0.6341, 0.5499], ["Al", 0.3399, 0.9268, 0.9213], ["O", 0.3816, 0.8134, 0.5357], ["Al", 0.7505, 0.537, 0.7301], ["Al", 0.2358, 0.5431, 0.5879], ["Al", 0.0501, 0.2927, 0.8093], ["Al", 0.2804, 0.9865, 0.7888], ["O", 0.1969, 0.9442, 0.8928], ["Al", 0.5008, 0.7305, 0.8637], ["O", 0.1383, 0.781, 0.6279], ["O", 0.5979, 0.0668, 0.8228], ["O", 0.1195, 0.1125, 0.5478], ["O", 0.636, 0.683, 0.8911], ["O", 0.7282, 0.2567, 0.4897], ["O", 0.9607, 0.0405, 0.4759], ["O", 0.7422, 0.8655, 0.6037], ["Al", 0.1, 0.7654, 0.5766], ["O", 0.2749, 0.279, 0.5262], ["O", 0.4419, 0.5069, 0.693], ["O", 0.0836, 0.2403, 0.9607], ["O", 0.2146, 0.2676, 0.8085], ["O", 0.8816, 0.7971, 0.8961], ["O", 0.189, 0.9822, 0.6683], ["Al", 0.611, 0.221, 0.8302], ["O", 0.9677, 0.1802, 0.8304], ["O", 0.0246, 0.713, 0.9563], ["O", 0.5471, 0.0567, 0.4643], ["O", 0.5694, 0.1509, 0.6304], ["O", 0.4447, 0.4408, 0.7711], ["Si", 0.0297, 0.4612, 0.6546], ["Al", 0.3022, 0.991, 0.7056], ["O", 0.2192, 0.8636, 0.8105], ["Al", 0.7676, 0.0251, 0.7276], ["O", 0.6907, 0.3004, 0.5716], ["O", 0.8635, 0.7308, 0.653], ["O", 0.9653, 0.9349, 0.6337], ["O", 0.3494, 0.0711, 0.8288], ["O", 0.2105, 0.2135, 0.8938], ["Al", 0.4015, 0.7702, 0.6415], ["Al", 0.7217, 0.7609, 0.7639], ["O", 0.6256, 0.4658, 0.5198], ["O", 0.0924, 0.5174, 0.4692], ["O", 0.408, 0.0816, 0.6777], ["O", 0.7468, 0.2984, 0.6467], ["Al", 0.9376, 0.2924, 0.7186], ["O", 0.9019, 0.493, 0.6288], ["O", 0.8948, 0.386, 0.4507], ["Al", 0.4005, 0.6615, 0.5538], ["Al", 0.7243, 0.3467, 0.9078], ["Al", 0.3906, 0.3776, 0.5165], ["O", 0.5298, 0.69, 0.6522], ["O", 0.6891, 0.534, 0.6788], ["O", 0.0309, 0.5643, 0.69]]}, "structure_after_r2scan": {"lattice_angstrom": [[11.106, 0.0, 0.0], [0.0, 11.106, 0.0], [0.0, 0.0, 32.262]], "sites_fractional": [["Si", 0.0684, 0.9952, 0.4378], ["Ge", 0.2053, 0.226, 0.433], ["Si", 0.0005, 0.4763, 0.4301], ["Ge", 0.2787, 0.7719, 0.4222], ["Si", 0.4782, 0.9833, 0.4253], ["Ge", 0.7775, 0.2905, 0.4362], ["Si", 0.5015, 0.5039, 0.4309], ["Ge", 0.7141, 0.7101, 0.44], ["Si", 0.1267, 0.3758, 0.3842], ["Ge", 0.3652, 0.1259, 0.387], ["Si", 0.1201, 0.8676, 0.3836], ["Ge", 0.3849, 0.6184, 0.3844], ["Si", 0.6213, 0.3741, 0.3891], ["Ge", 0.8912, 0.1516, 0.3896], ["Si", 0.6264, 0.8713, 0.3914], ["Ge", 0.878, 0.62, 0.3942], ["Si", 0.0085, 0.2602, 0.3408], ["Ge", 0.2445, 0.9993, 0.3428], ["Si", 0.9944, 0.7427, 0.345], ["Ge", 0.2478, 0.5024, 0.343], ["Si", 0.4997, 0.2465, 0.3456], ["Ge", 0.7567, 0.0008, 0.349], ["Si", 0.5084, 0.7515, 0.3442], ["Ge", 0.7474, 0.5017, 0.3462], ["Si", 0.1223, 0.125, 0.3012], ["Ge", 0.3778, 0.375, 0.3012], ["Si", 0.1223, 0.625, 0.3012], ["Ge", 0.3778, 0.875, 0.3012], ["Si", 0.6223, 0.125, 0.3012], ["Ge", 0.8778, 0.375, 0.3012], ["Si", 0.6223, 0.625, 0.3012], ["Ge", 0.8778, 0.875, 0.3012], ["Si", 0.0027, 0.0, 0.2582], ["Ge", 0.2472, 0.25, 0.2582], ["Si", 0.0027, 0.5, 0.2582], ["Ge", 0.2472, 0.75, 0.2582], ["Si", 0.5027, 0.0, 0.2582], ["Ge", 0.7472, 0.25, 0.2582], ["Si", 0.5027, 0.5, 0.2582], ["Ge", 0.7472, 0.75, 0.2582], ["Si", 0.1223, 0.375, 0.2152], ["Ge", 0.3778, 0.125, 0.2152], ["Si", 0.1223, 0.875, 0.2152], ["Ge", 0.3778, 0.625, 0.2152], ["Si", 0.6223, 0.375, 0.2152], ["Ge", 0.8778, 0.125, 0.2152], ["Si", 0.6223, 0.875, 0.2152], ["Ge", 0.8778, 0.625, 0.2152], ["Si", 0.0027, 0.25, 0.1721], ["Ge", 0.2472, 0.0, 0.1721], ["Si", 0.0027, 0.75, 0.1721], ["Ge", 0.2472, 0.5, 0.1721], ["Si", 0.5027, 0.25, 0.1721], ["Ge", 0.7472, 0.0, 0.1721], ["Si", 0.5027, 0.75, 0.1721], ["Ge", 0.7472, 0.5, 0.1721], ["Si", 0.1223, 0.125, 0.1291], ["Ge", 0.3778, 0.375, 0.1291], ["Si", 0.1223, 0.625, 0.1291], ["Ge", 0.3778, 0.875, 0.1291], ["Si", 0.6223, 0.125, 0.1291], ["Ge", 0.8778, 0.375, 0.1291], ["Si", 0.6223, 0.625, 0.1291], ["Ge", 0.8778, 0.875, 0.1291], ["Si", 0.0011, 0.9999, 0.083], ["Ge", 0.2489, 0.2505, 0.0863], ["Si", 0.998, 0.5016, 0.0887], ["Ge", 0.2519, 0.7459, 0.0867], ["Si", 0.5057, 0.0002, 0.0882], ["Ge", 0.7508, 0.2472, 0.0845], ["Si", 0.5031, 0.5008, 0.0837], ["Ge", 0.7469, 0.7501, 0.0847], ["Si", 0.1156, 0.3738, 0.0482], ["Ge", 0.386, 0.125, 0.0456], ["Si", 0.1237, 0.8635, 0.0428], ["Ge", 0.3812, 0.6293, 0.0392], ["Si", 0.6227, 0.3711, 0.0417], ["Ge", 0.8817, 0.1277, 0.0368], ["Si", 0.6152, 0.8764, 0.044], ["Ge", 0.8838, 0.6264, 0.0429], ["Si", 0.9943, 0.2792, 0.9977], ["Ge", 0.27, 0.9824, 0.0049], ["Si", 0.0498, 0.6973, 0.0022], ["Ge", 0.2047, 0.5309, 0.01], ["Si", 0.5723, 0.2534, 0.9818], ["Ge", 0.7168, 0.0178, 0.0001], ["Si", 0.4823, 0.7811, 0.9972], ["Ge", 0.7756, 0.4791, 0.0017], ["Si", 0.4388, 0.8182, 0.7329], ["O", 0.0471, 0.2979, 0.7516], ["Al", 0.8457, 0.9583, 0.9072], ["O", 0.2172, 0.0898, 0.746], ["O", 0.6358, 0.6071, 0.764], ["Si", 0.6826, 0.2162, 0.6087], ["O", 0.4141, 0.4373, 0.4636], ["O", 0.3006, 0.1406, 0.5915], ["O", 0.785, 0.0082, 0.8597], ["Al", 0.988, 0.7037, 0.9026], ["O", 0.8347, 0.1755, 0.7273], ["Al", 0.9464, 0.7005, 0.6974], ["Al", 0.6929, 0.2695, 0.7359], ["O", 0.0363, 0.8263, 0.6968], ["Al", 0.1198, 0.0893, 0.9139], ["Al", 0.1054, 0.6562, 0.4923], ["O", 0.3227, 0.6636, 0.6013], ["Al", 0.157, 0.3497, 0.9232], ["Si", 0.9545, 0.4605, 0.874], ["O", 0.3827, 0.9475, 0.75], ["Al", 0.6003, 0.594, 0.9339], ["O", 0.9577, 0.0764, 0.9063], ["Al", 0.8756, 0.782, 0.5195], ["O", 0.7679, 0.1108, 0.5934], ["Al", 0.859, 0.6443, 0.6051], ["O", 0.596, 0.4547, 0.8921], ["O", 0.3532, 0.7975, 0.8856], ["O", 0.3897, 0.8765, 0.4444], ["O", 0.999, 0.3335, 0.6699], ["Al", 0.4831, 0.5917, 0.7797], ["O", 0.7986, 0.3999, 0.7265], ["O", 0.4535, 0.2941, 0.8419], ["O", 0.5822, 0.82, 0.7305], ["Al", 0.2584, 0.9001, 0.5026], ["O", 0.2486, 0.4273, 0.9643], ["O", 0.9375, 0.7281, 0.5681], ["O", 0.6831, 0.2811, 0.9524], ["O", 0.6267, 0.1205, 0.7175], ["O", 0.738, 0.7144, 0.501], ["O", 0.7791, 0.9448, 0.6817], ["O", 0.6542, 0.3023, 0.7853], ["O", 0.9764, 0.7362, 0.4835], ["Si", 0.4177, 0.4006, 0.7207], ["O", 0.3433, 0.5113, 0.5439], ["O", 0.4705, 0.5282, 0.9583], ["O", 0.5364, 0.8683, 0.8355], ["O", 0.7351, 0.5812, 0.5814], ["Al", 0.7389, 0.9842, 0.5659], ["Si", 0.0807, 0.8952, 0.6557], ["O", 0.588, 0.6118, 0.4489], ["O", 0.7498, 0.9371, 0.7679], ["O", 0.3957, 0.706, 0.7598], ["Al", 0.4959, 0.8656, 0.5615], ["O", 0.428, 0.9102, 0.6091], ["O", 0.5359, 0.3176, 0.7064], ["O", 0.7603, 0.9711, 0.9517], ["O", 0.5016, 0.2612, 0.5176], ["O", 0.1192, 0.8874, 0.5353], ["Al", 0.691, 0.9425, 0.82], ["O", 0.4432, 0.027, 0.9015], ["O", 0.1914, 0.9895, 0.4633], ["Al", 0.7153, 0.4591, 0.6258], ["Si", 0.5311, 0.5597, 0.6566], ["O", 0.4418, 0.2905, 0.9617], ["O", 0.5536, 0.4732, 0.6173], ["Al", 0.4662, 0.4462, 0.8609], ["O", 0.863, 0.9381, 0.5355], ["Si", 0.2413, 0.1537, 0.546], ["Al", 0.7691, 0.7092, 0.8658], ["O", 0.2257, 0.0374, 0.9563], ["Si", 0.8265, 0.8817, 0.6415], ["Al", 0.4038, 0.0675, 0.6214], ["O", 0.2281, 0.745, 0.4744], ["O", 0.0558, 0.1268, 0.4142], ["O", 0.7407, 0.7741, 0.8178], ["O", 0.5794, 0.1122, 0.9953], ["O", 0.107, 0.7158, 0.8716], ["O", 0.4622, 0.5926, 0.8358], ["Al", 0.8531, 0.1606, 0.8647], ["Si", 0.3881, 0.4193, 0.9452], ["O", 0.1241, 0.4784, 0.6166], ["O", 0.2994, 0.3185, 0.7176], ["O", 0.5398, 0.7095, 0.5524], ["O", 0.3362, 0.054, 0.5203], ["Al", 0.6559, 0.6115, 0.5364], ["O", 0.0699, 0.4657, 0.9048], ["O", 0.8674, 0.3582, 0.8932], ["Al", 0.1994, 0.2478, 0.7504], ["O", 0.7342, 0.5278, 0.952], ["Si", 0.6366, 0.3296, 0.5211], ["Al", 0.5242, 0.1745, 0.6832], ["Al", 0.2034, 0.8259, 0.8583], ["O", 0.3466, 0.4217, 0.8969], ["O", 0.9939, 0.4385, 0.8272], ["O", 0.8977, 0.3823, 0.9871], ["Al", 0.3024, 0.2254, 0.8454], ["O", 0.5821, 0.9927, 0.5443], ["Al", 0.4716, 0.0097, 0.8497], ["Al", 0.011, 0.0037, 0.5221], ["O", 0.8837, 0.5935, 0.8779], ["O", 0.8259, 0.6816, 0.7323], ["O", 0.573, 0.7288, 0.9644], ["O", 0.3753, 0.8735, 0.9762], ["Al", 0.4894, 0.0967, 0.5115], ["O", 0.3544, 0.8374, 0.6888], ["O", 0.7042, 0.233, 0.8687], ["O", 0.1484, 0.6434, 0.5466], ["Al", 0.3291, 0.9366, 0.9191], ["O", 0.3634, 0.8193, 0.5339], ["Al", 0.7362, 0.5459, 0.727], ["Al", 0.2224, 0.5453, 0.5837], ["Al", 0.0387, 0.3021, 0.8071], ["Al", 0.2727, 0.9947, 0.7871], ["O", 0.1869, 0.9577, 0.8904], ["Al", 0.4878, 0.7385, 0.8619], ["O", 0.1465, 0.8027, 0.6223], ["O", 0.5879, 0.0747, 0.8204], ["O", 0.1013, 0.1206, 0.5396], ["O", 0.6235, 0.6894, 0.8885], ["O", 0.7222, 0.2626, 0.4876], ["O", 0.9599, 0.9982, 0.4701], ["O", 0.7325, 0.8703, 0.6026], ["Al", 0.0925, 0.776, 0.5729], ["O", 0.2639, 0.2861, 0.5271], ["O", 0.4245, 0.5119, 0.6873], ["O", 0.0754, 0.2449, 0.957], ["O", 0.2033, 0.2766, 0.8062], ["O", 0.8649, 0.8057, 0.896], ["O", 0.1756, 0.9973, 0.6669], ["Al", 0.601, 0.2294, 0.8269], ["O", 0.9566, 0.1887, 0.8276], ["O", 0.0158, 0.719, 0.9552], ["O", 0.537, 0.0577, 0.4631], ["O", 0.5504, 0.1586, 0.626], ["O", 0.4331, 0.4507, 0.7666], ["Si", 0.0152, 0.4643, 0.6506], ["Al", 0.2898, 0.0, 0.7042], ["O", 0.2104, 0.872, 0.8082], ["Al", 0.7575, 0.0332, 0.7249], ["O", 0.6752, 0.3046, 0.568], ["O", 0.8574, 0.7353, 0.6499], ["O", 0.9593, 0.9373, 0.6287], ["O", 0.3421, 0.0805, 0.8264], ["O", 0.2008, 0.2216, 0.891], ["Al", 0.3774, 0.7749, 0.639], ["Al", 0.7094, 0.7692, 0.7612], ["O", 0.6165, 0.4712, 0.5155], ["O", 0.0934, 0.5232, 0.4648], ["O", 0.3946, 0.0888, 0.6753], ["O", 0.7292, 0.3069, 0.6433], ["Al", 0.9266, 0.3008, 0.7161], ["O", 0.887, 0.4979, 0.625], ["O", 0.8946, 0.3926, 0.4506], ["Al", 0.386, 0.6656, 0.5504], ["Al", 0.7134, 0.3537, 0.9056], ["Al", 0.3773, 0.3814, 0.5127], ["O", 0.5106, 0.6991, 0.648], ["O", 0.6727, 0.5441, 0.6756], ["O", 0.02, 0.5687, 0.6854]]}, "definitions": "The barrier for holes is the channel's valence edge less the insulator's, and that for electrons is the insulator's conduction edge less the channel's. By our own rule, the glass's valence edge passes over one filled level for every 20 anions, which in oxides usually puts it 0.2 to 0.7 eV under the highest, and with nitrogen can put it further. Its conduction edge passes over up to as many empty levels that are spread over fewer than ten atoms.", "run_times": ["r²SCAN and HSE06 on the channel's crystal in our DFT code (8 atoms): 40 s on 16 vCPUs (AMD EPYC).", "melt, quench and vibrations of the glass with PET-MAD, 6 runs (117 atoms): 1,820 to 1,961 s each on 4 vCPUs (AMD EPYC).", "r²SCAN relaxation of the glass in our DFT code, 6 runs (117 atoms): 81 to 266 s each on 16 vCPUs (AMD EPYC).", "levels of the glass in our DFT code, once with HSE06 and twice with dielectric-dependent PBE0, 6 runs (117 atoms): 115 to 319 s each on 16 vCPUs (AMD EPYC).", "melt and quench of the insulator on the channel with PET-MAD, 10 runs (247 atoms): 644 to 1,574 s each on 16 vCPUs (AMD EPYC, Intel Xeon).", "r²SCAN relaxation of the stack in our DFT code, 10 runs (247 atoms): 149 to 341 s each on 16 vCPUs (AMD EPYC, Intel Xeon)."]}